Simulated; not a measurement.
{"formula": "TmN", "space_group": "Fm-3m", "property": "phonon spectrum", "method": {"name": "harmonic phonons by finite displacements in r²SCAN", "program": "Our DFT code for the forces and phonopy 4.13 for the interpolation, with our own scripts for the force constants and sums", "known_error": "In our tests of r²SCAN on insulators without moments, the highest optical frequency at Γ, without any longitudinal shift, was typically 1.3% from the measured one (91 crystals) and the entropy at 298 K 1.2% (62), with nine in ten within about 6 and 4%, but one soft polar mode was 30% too low."}, "notes": ["In our runs in r²SCAN the transverse optical mode of such rare-earth nitrides was soft, and imaginary in LaN, NdN and SmN, whose measured structures are cubic. Other calculations also find cubic LaN unstable at 0 K, but stable at 500 K (Chen et al., arXiv:2104.12879). So the real mode may be much stiffer at room temperature, and any value that rests on it is doubtful.", "The force constants are from frozen waves at 16 distinct wavevectors, on a superlattice that is at least 20 Å across.", "The LO–TO splitting is from Born charges and ε∞ found by perturbation theory in our DFT code with r²SCAN.", "The optical frequencies at Γ are without the shift of the longitudinal modes.", "The sums over the modes are given whether or not the crystal survives to each temperature, and leave out anharmonicity and thermal expansion.", "The sums also lack the part of the 4f electrons that are held in the core.", "An instability between the calculated wavevectors could be missed, as could a weak one to a uniform strain.", "The Debye temperature is that of a Debye spectrum with the same mean frequency, and can lie far from the usual one, which rests on the sound waves.", "The dispersion's lines are in the reciprocal axes of the conventional cell, and run from Γ up to the wave that doubles the primitive cell. A point with * is interpolated, which is least sure for the lowest branches, and can make a real mode imaginary. At ζ = 0 the longitudinal modes have their shift for that direction.", "Our tests of these vibrations against measurement had no crystal with a partly filled 4f shell in the core.", "The remaining notes are on the crystal's structure and ground state.", "Tm is calculated as trivalent, with its 4f electrons held in the core, so their moment and levels are left out. Its PAW file is pslibrary's, regenerated with an added f projector that was set by agreement with VASP.", "Tm's empty 4f level may really lie below the conduction band, and narrow the gap."], "values": {"has_imaginary_modes": false, "highest_frequency_cm-1": 600, "optical_frequencies_at_gamma_cm-1": [205, 205, 205], "highest_longitudinal_frequency_at_gamma_cm-1": 559, "frequencies_at_zone_boundary_cm-1": {"L": [104, 104, 235, 415, 415, 600], "X": [126, 126, 177, 323, 323, 480]}, "dispersion_cm-1": {"(ζ, 0, 0)": {"ζ = 0": [0, 0, 0, 205, 205, 559], "ζ = 1/4*": [57, 57, 94, 253, 253, 575], "ζ = 1/2*": [96, 96, 151, 301, 301, 561], "ζ = 3/4*": [119, 119, 173, 321, 321, 516], "ζ = 1": [126, 126, 177, 323, 323, 480]}, "(ζ, ζ, 0)": {"ζ = 0": [0, 0, 0, 205, 205, 559], "ζ = 1/4*": [67, 78, 131, 296, 329, 581], "ζ = 1/2*": [103, 132, 194, 392, 414, 571], "ζ = 3/4*": [122, 167, 171, 381, 456, 482], "ζ = 1": [126, 126, 177, 323, 323, 480]}, "(ζ, ζ, ζ)": {"ζ = 0": [0, 0, 0, 205, 205, 559], "ζ = 1/8*": [49, 49, 88, 261, 261, 573], "ζ = 1/4*": [80, 80, 162, 345, 345, 593], "ζ = 3/8*": [98, 98, 216, 396, 396, 597], "ζ = 1/2": [104, 104, 235, 415, 415, 600]}}, "density_of_states": {"bin_width_cm-1": 40, "percent_of_modes": [0, 2, 17, 16, 11, 4, 1, 2, 6, 9, 14, 2, 3, 5, 8]}, "mean_frequency_cm-1": 288, "mean_frequency_by_element_cm-1": {"Tm": 141, "N": 435}, "debye_temperature_of_the_mean_frequency_K": 553, "widest_gap_cm-1": 0, "zero_point_energy_meV_per_atom": 53.6, "vibrational_free_energy_meV_per_atom": {"50 K": 53, "100 K": 51, "200 K": 39, "298 K": 19, "600 K": -83, "1000 K": -275}, "vibrational_entropy_J_per_K_mol_atoms": {"50 K": 1.7, "100 K": 6.7, "200 K": 16.2, "298 K": 23.9, "600 K": 39.6, "1000 K": 51.9}, "isochoric_heat_capacity_J_per_K_mol_atoms": {"50 K": 4.3, "100 K": 10.2, "200 K": 17.3, "298 K": 20.7, "600 K": 23.7, "1000 K": 24.5}, "isochoric_specific_heat_at_298_K_J_per_g_K": 0.226, "mean_on_site_force_constant_N_per_m": {"Tm": 224, "N": 163}, "rms_displacement_along_one_axis_at_298_K_Å": {"Tm": 0.056, "N": 0.066}, "rms_displacement_along_one_axis_at_0_K_Å": {"Tm": 0.028, "N": 0.054}}, "structure": {"cell": {"a": 4.783}, "sites": [["Tm", "4a", 0, 0, 0], ["N", "4b", 0.5, 0.5, 0.5]], "relaxed_in": "r²SCAN", "starting_structure": "a measured one from the Crystallography Open Database"}, "ground_state": {"method": "r²SCAN", "program": "our DFT code", "energy_above_hull_meV_per_atom": 0, "magnetic_order_without_4f_moments": "none"}, "notes_on_the_results": {"notes": ["The zone's boundary is listed only where a wave doubles the cell. The softest mode there has 100% of its kinetic energy on Tm, and moves the atoms mostly across the wavevector. Tm moves furthest.", "The spectrum has no gap wider than 6 cm⁻¹.", "The remaining notes are on the crystal's structure and ground state.", "At its size, the gap in r²SCAN is typically 20 to 40% too narrow, by our tests, and can be under half the real one."]}, "run_times": {"this_property": ["Our DFT code, r²SCAN single point, 12 runs: from 6 s (2 atoms, 12×12×12 k-mesh) to 33 s (6 atoms, 576 k-points) on 4 vCPUs (AMD EPYC), summing to 4.3 min.", "Our DFT code, r²SCAN single point, 16 runs (12 atoms, 288 k-points): 15 to 19 s each on 16 vCPUs (AMD EPYC), summing to 4.6 min.", "Our DFT code, r²SCAN DFPT permittivity and Born charges with their ground state (2 atoms, 9×9×9 k-mesh, 12×12×12 k-mesh for the field's response in a reduced basis, 16×16×16 k-mesh for the sum of the electric susceptibility): 24 s on 4 vCPUs (AMD EPYC).", "phonopy, phonon spectrum and thermal properties from given force constants (2 atoms): 2 s on 4 vCPUs (Intel Xeon).", "phonopy, phonon density of states from given force constants (2 atoms): 4 s on 4 vCPUs (Intel Xeon).", "phonopy, phonon dispersion from given force constants (2 atoms): 2 s on 4 vCPUs (Intel Xeon).", "Together these used 93 vCPU-minutes."]}}